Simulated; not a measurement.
{"formula": "MoRh2Al8", "space_group": "Immm", "property": "magnetic ground state among collinear orders", "method": {"name": "r²SCAN", "program": "dft", "known_error": "On metals with no moment on V to Ni or in an f shell in our tests, it told rightly whether a magnet has a net moment or is an antiferromagnet in 4 of 7, gave moments to 7 of 18 that have no magnetic order, and made weak magnets' moments several times too large. Its competing phases and elements may have used any of our builds. Put on one zero, their energies agreed within 0.13 meV per atom in nine of ten, but about one magnetic run in fifty ended in another state."}, "notes": ["The moments are spins alone, and a site's is that within a sphere whose radius is about 0.4 of its atom's shortest bond.", "The polarisation is averaged over about 0.1 eV.", "r²SCAN can give a metal moments that are too large, or that the real one lacks, and can choose the wrong order."], "caution": "Some of these results are doubtful; see the notes after them.", "structure": {"cell": {"a": 4.023, "b": 7.437, "c": 11.055}, "sites": [["Mo", "2a", 0, 0, 0], ["Rh", "4i", 0, 0, 0.2983], ["Al", "4h", 0, 0.1901, 0.5], ["Al", "4j", 0.5, 0, 0.1505], ["Al", "8l", 0, 0.2788, 0.1599]], "relaxed_in": "r²SCAN", "starting_structure": "a calculated one from the Alexandria database"}, "values": {"magnetic_order": "ferromagnetic", "kind_of_order_is_decided_in_this_method": false, "net_moment_μB_per_formula_unit": 0.55, "magnetisation_T": 0.038, "site_moments_μB": {"Mo": 0.4}, "spin_polarisation_at_fermi_level_percent": 29, "list_of_orders": [{"order": "parallel spins", "energy_meV_per_magnetic_atom": 0}, {"order": "spins opposed in half of the Mo–Mo pairs at 6.96 Å", "energy_meV_per_magnetic_atom": 2.1}, {"order": "spins opposed in all of the Mo–Mo pairs at 6.96 Å", "energy_meV_per_magnetic_atom": 3.5}, {"order": "no moments", "energy_meV_per_magnetic_atom": 82}]}, "ground_state": {"method": "r²SCAN", "program": "dft", "energy_above_hull_meV_per_atom": 23}, "notes_on_the_results": {"notes": ["By their coarse meshes of k-points, the list's energies can be several meV off.", "The magnetic order is undecided, since the lowest states are too close to rank with confidence. One of them has opposed spins and no net moment, and the values are for another.", "This is the lowest state found from six collinear starts. The list's distances and energies, per Mo, are from rougher runs with fewer k-points, on the structure relaxed from parallel spins. With the full k-points, and relaxed only where that promised a gain, the best other state lies 2.5 meV per Mo higher."]}}